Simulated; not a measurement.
{"what": "The passage of one Ni atom through monolayer 1H-TaS₂ with one S vacancy in the upper face.", "series": ["Metals through monolayer 1H-TaS₂ with one S vacancy in the upper face (the metal changes)", "Ni through openings in monolayer 1H-TaS₂ (the opening changes)", "Ni through sheets with one chalcogen vacancy in the upper face (the sheet changes)"], "method": "Plane-wave PAW DFT in our DFT code, with a smooth cutoff about 480 eV, Gaussian smearing of 0.1 eV, a dipole correction and a search for lower electronic states at each minimum and top. Structures, and every value that names no other method, are from rev-vdW-DF2 on a shifted 2×2 k-mesh, at its own lattice constant. The values of r²SCAN+rVV10, RPBE are single points at those structures, and not their own minima or saddles. RPBE has no dispersion. In our tests r²SCAN+rVV10 made cells of this sheet magnetic with no guest, which is probably false and makes that method's values noisy. Each value under energies includes the change that rev-vdW-DF2 gave on a shifted 4×4 k-mesh. The periodic cell is neutral, with one guest, and the sheet free-standing, with no substrate, metal film or field. Energies are static, with no zero-point or thermal terms, and with collinear spin and no spin–orbit coupling.", "search": "The learned potential PET-MAD-S 1.6 proposed the structures: it dropped the atom on up to ten spots of each face (or of one, where they're alike) and put it at 16 random places in the sheet, all within 2.5 Å of the defect's middle, and relaxed 14 ways through, of which 1 had its minima relaxed in DFT. The minima and tops given here were then relaxed in rev-vdW-DF2, with every atom free and the cell fixed, the tops by a climbing elastic band. The atom was also dropped into the widest channel, and straight over the potential's best landing, in rev-vdW-DF2 itself. The path is the lowest over all those hops, which may be joined through copies by symmetry. Hops that looked far lower than the highest weren't climbed. No path was tried on which the atom stays behind in place of one of the sheet's, so a lower route may exist. The landings and the path were chosen on the coarser k-mesh. In choosing the deepest minimum, two more within 0.15 eV of the lowest were also compared on the finer one.", "lab_check": "The barriers are unchecked, as we found no measured one for a metal's passage through a known opening. Against related measurements, mostly on supported sheets or bulk crystals, r²SCAN+rVV10 missed two of our marks. Taking a top under the free atom's energy plus 0.3 eV as passable, it gave 4 of 5 reported outcomes (3 of them inferred with DFT's help), but not the only one that was blocked, Au at bilayer silica. For K on graphene it gave a binding 46% (0.46 eV) stronger, and a height just over 7% lower, than those on graphite, against marks of 25% and 7%. It met our marks on 6 bond lengths in graphene's holes (1.2% off on average; 4 are EXAFS fits of N-doped carbon powders) and on adatoms' sites and magnetism (5 of 6 right, but not Co's site).", "known_errors": "The search can miss a lower path or minimum. A second one, with other random starts and twice the effort, moved 5 of 58 random cases' barriers by over 0.1 eV: one down by 0.4 eV (53%), and four up by 8 to 14%. Another learned potential led DFT to a barrier over 0.1 eV lower in 2 of 27 (by 4 to 5%), and to such a deeper minimum in 1 of 28 (by 7% of its binding). Cells about twice as large moved 10 barriers by 0.05 eV on average (1.5% of their mean, but 45% of the smallest), and their binding energies by up to 7%, though the cases that depend most on the k-mesh weren't among them. In 4 cases VASP, on the same structures, differed by up to 0.02 eV in the barrier (at most 8%) and up to 0.13 eV in the binding energy (29% of that one).", "definitions": "A minimum counts if the guest has pulled none of the sheet's atoms from its place and lies within 3.3 Å of the defect's axis, or else only where no other was found. A landing is the lowest such one that an atom dropped from that side relaxed into, which can lie within the sheet, or at which the proposed paths stopped at over 2.1 Å from the middle on that side, if the way from there has the same top. A barrier is the path's top over that landing, so it leaves out the energy to get away again afterwards. The binding energy is the free atom's and the empty sheet's, less that of the deepest minimum that counts, which needn't lie on the path. A height is over the sheet's middle plane, as that lies about the atom. The solid metal is fcc Ni.", "empty_sheet": {"cell": "Ta16S31", "unstrained_lattice_constant_A": 3.325, "faces_are_alike": false, "widest_straight_channel_radius_to_the_nuclei_A": 1.9, "cell_moment_muB": {"rev-vdW-DF2": 0.0, "r²SCAN+rVV10": 0.07, "RPBE": 0.0}, "work_function_of_the_upper_face_eV": 5.92, "about": "This is the lowest form that was found from starts near the plain cut. One whose atoms have hopped to other sites could be lower.", "largest_move_as_the_opening_relaxed_A": 0.66}, "free_atom_moment_muB": {"rev-vdW-DF2": 2.0, "r²SCAN+rVV10": 2.0, "RPBE": 2.0}, "energies": {"barrier_from_above_eV": {"rev-vdW-DF2": 1.85, "r²SCAN+rVV10": 1.69, "RPBE": 2.03}, "barrier_from_below_eV": {"rev-vdW-DF2": 2.11, "r²SCAN+rVV10": 2.24, "RPBE": 2.22}, "binding_energy_eV": {"rev-vdW-DF2": 4.44, "r²SCAN+rVV10": 4.36, "RPBE": 3.6}, "top_over_the_free_atom_eV": {"rev-vdW-DF2": -2.32, "r²SCAN+rVV10": -2.12, "RPBE": -1.39}, "top_over_the_deepest_minimum_eV": {"rev-vdW-DF2": 2.11, "r²SCAN+rVV10": 2.24, "RPBE": 2.22}, "deepest_minimum_over_the_solid_metal_eV": {"rev-vdW-DF2": 0.44}, "top_over_the_solid_metal_eV": {"rev-vdW-DF2": 2.55}, "deepest_minimum_over_an_adatom_on_the_perfect_sheet_eV": {"rev-vdW-DF2": -0.13, "r²SCAN+rVV10": -0.36, "RPBE": -0.15}, "top_over_an_adatom_on_the_perfect_sheet_eV": {"rev-vdW-DF2": 1.98, "r²SCAN+rVV10": 1.87, "RPBE": 2.06}}, "agreement": {"barrier_from_above": "The 3 functionals span 0.34 eV (18% of rev-vdW-DF2's value), and agree on the sign.", "binding_energy": "The 3 functionals span 0.84 eV (19% of rev-vdW-DF2's value), and agree on the sign.", "top_over_the_free_atom": "The 3 functionals span 0.93 eV (40% of rev-vdW-DF2's value), and agree on the sign."}, "rates": {"about": "log₁₀ of the passages a second of an atom at the upper landing, by Arrhenius's law with an assumed, and not calculated, attempt frequency of 10¹³ per second. It leaves out getting away on the far side, and the atom's leaving by easier ways.", "at_100_C": {"rev-vdW-DF2": -12.0, "r²SCAN+rVV10": -9.8, "RPBE": -14.4, "spread_in_decades": 4.6}, "at_400_C": {"rev-vdW-DF2": -0.9, "r²SCAN+rVV10": 0.3, "RPBE": -2.2, "spread_in_decades": 2.5}}, "landing_from_above": {"height_A": 1.52, "nearest_neighbours_A": {"Ta": [2.5, 2.5, 2.51]}, "guest_hirshfeld_moment_muB": 0.0, "guest_bader_charge_e": -0.32, "largest_move_of_a_sheet_atom_A": 0.72, "cell_moment_muB": {"rev-vdW-DF2": 0.0, "r²SCAN+rVV10": 1.88, "RPBE": 1.27}, "work_function_of_the_upper_face_eV": 5.93}, "landing_from_below": {"height_A": -1.74, "nearest_neighbours_A": {"S": [2.11, 2.17, 2.17], "Ta": [2.62, 2.63, 2.74]}, "guest_hirshfeld_moment_muB": 0.0, "guest_bader_charge_e": 0.17, "largest_move_of_a_sheet_atom_A": 0.28, "cell_moment_muB": {"rev-vdW-DF2": 0.0, "r²SCAN+rVV10": 1.23, "RPBE": 0.0}, "work_function_of_the_upper_face_eV": 5.88}, "deepest_minimum": {"height_A": -1.73, "nearest_neighbours_A": {"S": [2.11, 2.17, 2.17], "Ta": [2.62, 2.62, 2.74]}, "guest_hirshfeld_moment_muB": 0.0, "guest_bader_charge_e": 0.17, "largest_move_of_a_sheet_atom_A": 0.3, "cell_moment_muB": {"rev-vdW-DF2": 0.0, "r²SCAN+rVV10": 1.17, "RPBE": 0.0}, "work_function_of_the_upper_face_eV": 5.88}, "top_of_the_path": {"height_A": -0.21, "nearest_neighbours_A": {"S": [2.17, 2.34, 2.34, 2.48], "Ta": [2.34, 2.35, 2.36]}, "guest_hirshfeld_moment_muB": 0.0, "guest_bader_charge_e": 0.03, "largest_move_of_a_sheet_atom_A": 0.54, "cell_moment_muB": {"rev-vdW-DF2": 0.0, "r²SCAN+rVV10": 0.25, "RPBE": 0.0}, "work_function_of_the_upper_face_eV": 5.9, "energy_of_bending_the_sheet_alone_eV": 1.77}, "path": {"about": "From above to below, in rev-vdW-DF2, without the finer mesh. Energies count from the landing from above, and the images' include the smearing's entropy.", "steps": [{"minimum_eV": 0.0, "height_A": 1.52, "nearest_neighbours_A": {"Ta": [2.5, 2.5, 2.51]}}, {"hop": "not climbed, as it looked far lower than the highest"}, {"minimum_eV": -0.18, "height_A": 1.14, "nearest_neighbours_A": {"S": [2.2, 2.24, 2.24], "Ta": [2.54, 2.54, 2.78]}}, {"hop": "climbed", "top_eV": 1.88, "images_height_A": [1.14, 0.97, 0.43, -0.21, -0.92, -1.53, -1.74, -1.45, -1.29], "images_eV": [-0.16, 0.03, 1.19, 1.88, 1.41, 0.1, -0.23, -0.14, -0.16], "images_cell_moment_muB": [0, 0, 0, 0, 0, 0, 0, 0, 0], "its_dips_relaxed": [{"minimum_eV": -0.25, "height_A": -1.74, "nearest_neighbours_A": {"S": [2.11, 2.17, 2.17], "Ta": [2.62, 2.62, 2.74]}}]}, {"minimum_eV": -0.18, "height_A": -1.29, "nearest_neighbours_A": {"S": [2.2, 2.24, 2.24], "Ta": [2.54, 2.54, 2.78]}}, {"hop": "climbed", "top_eV": -0.15, "images_height_A": [-1.29, -1.36, -1.42, -1.66, -1.74], "images_eV": [-0.16, -0.15, -0.13, -0.18, -0.23], "images_cell_moment_muB": [0, 0, 0, 0, 0]}, {"minimum_eV": -0.25, "height_A": -1.74, "nearest_neighbours_A": {"S": [2.11, 2.17, 2.17], "Ta": [2.62, 2.63, 2.74]}}], "crosses_this_far_from_the_axis_A": 1.9}, "structures": {"about": "Cartesian positions in Å, from rev-vdW-DF2, of the guest and of 24 of the sheet's atoms about its way.", "cell": [[13.302, 0.0, 0.0], [-6.651, 11.52, 0.0], [0.0, 0.0, 17.0]], "empty": ["Ta -1.92 1.11 -0.05", "S 0.00 0.00 -0.91", "S -1.64 2.89 1.57", "S -1.68 2.93 -1.62", "Ta 1.60 -4.81 0.00", "Ta 0.00 -2.22 -0.06", "S 1.67 -2.86 1.57", "S 1.70 -2.92 -1.63", "Ta 1.93 1.11 -0.06", "S 3.31 -0.02 1.57", "S 3.38 -0.01 -1.63", "Ta 0.00 3.83 -0.02", "S 1.64 2.88 1.57", "S 1.68 2.93 -1.63", "Ta 3.33 -1.92 -0.02", "S -4.97 -2.87 1.56", "S -4.98 -2.88 -1.57", "Ta -4.97 1.02 0.00", "S -3.32 -0.02 1.57", "S -3.37 -0.01 -1.62", "Ta -1.61 -4.81 0.00", "Ta -3.32 -1.92 -0.02", "S -1.67 -2.86 1.57", "S -1.70 -2.92 -1.63"], "landing_from_above": ["Ni -0.01 -0.01 1.45", "Ta -1.70 0.99 -0.10", "S 0.00 0.00 -1.62", "S -1.62 2.84 1.54", "S -1.65 2.92 -1.59", "Ta 1.65 -4.81 0.02", "Ta 0.00 -1.97 -0.10", "S 1.65 -2.83 1.54", "S 1.70 -2.89 -1.59", "Ta 1.70 0.98 -0.08", "S 3.26 -0.02 1.55", "S 3.34 -0.03 -1.59", "Ta 0.00 3.88 -0.01", "S 1.62 2.84 1.55", "S 1.65 2.91 -1.59", "Ta 3.36 -1.94 -0.01", "S -4.97 -2.87 1.59", "S -5.00 -2.89 -1.56", "Ta -4.97 0.97 0.02", "S -3.26 -0.01 1.54", "S -3.35 -0.03 -1.59", "Ta -1.64 -4.80 0.02", "Ta -3.35 -1.94 -0.01", "S -1.64 -2.82 1.54", "S -1.70 -2.88 -1.59"], "landing_from_below": ["Ni -1.49 -0.86 -1.73", "Ta -1.99 1.13 -0.10", "S 0.07 0.04 -0.64", "S -1.63 2.87 1.56", "S -1.67 2.96 -1.64", "Ta 1.63 -4.81 0.00", "Ta -0.02 -2.29 -0.10", "S 1.67 -2.84 1.56", "S 1.72 -2.92 -1.64", "Ta 1.99 1.14 0.08", "S 3.37 -0.04 1.64", "S 3.36 0.01 -1.57", "Ta 0.00 3.85 -0.01", "S 1.65 2.94 1.64", "S 1.69 2.91 -1.57", "Ta 3.34 -1.93 -0.01", "S -4.96 -2.87 1.54", "S -5.02 -2.90 -1.64", "Ta -5.00 1.01 -0.02", "S -3.33 -0.04 1.51", "S -3.46 0.04 -1.77", "Ta -1.63 -4.83 -0.02", "Ta -3.40 -1.96 -0.11", "S -1.71 -2.86 1.51", "S -1.70 -3.02 -1.78"], "deepest_minimum": ["Ni 1.49 -0.86 -1.72", "Ta -1.99 1.15 0.09", "S -0.06 0.04 -0.61", "S -1.65 2.94 1.64", "S -1.69 2.90 -1.57", "Ta 1.63 -4.83 -0.02", "Ta 0.02 -2.30 -0.11", "S 1.70 -2.86 1.51", "S 1.70 -3.02 -1.78", "Ta 2.00 1.13 -0.10", "S 3.33 -0.04 1.51", "S 3.47 0.04 -1.78", "Ta 0.00 3.85 -0.01", "S 1.63 2.87 1.56", "S 1.67 2.96 -1.64", "Ta 3.41 -1.97 -0.11", "S -4.99 -2.87 1.55", "S -4.98 -2.87 -1.57", "Ta -5.00 1.03 0.02", "S -3.37 -0.04 1.64", "S -3.36 0.01 -1.57", "Ta -1.62 -4.83 0.00", "Ta -3.33 -1.93 -0.01", "S -1.67 -2.84 1.56", "S -1.73 -2.92 -1.64"], "top_of_the_path": ["Ni -1.59 -0.98 -0.23", "Ta -1.87 1.34 0.10", "S 0.12 0.00 -1.14", "S -1.66 2.99 1.75", "S -1.66 2.96 -1.58", "Ta 1.68 -4.91 -0.09", "Ta 0.27 -2.39 -0.50", "S 1.65 -2.85 1.39", "S 1.95 -3.05 -1.94", "Ta 1.90 1.13 -0.03", "S 3.28 -0.05 1.57", "S 3.39 0.03 -1.63", "Ta 0.02 3.88 0.06", "S 1.66 2.88 1.63", "S 1.68 2.95 -1.58", "Ta 3.40 -1.90 -0.10", "S -5.12 -2.94 1.67", "S -5.13 -2.95 -1.57", "Ta -4.96 1.01 0.10", "S -3.34 -0.01 1.64", "S -3.32 -0.04 -1.50", "Ta -1.62 -4.80 -0.06", "Ta -3.64 -2.07 0.04", "S -1.57 -2.69 1.36", "S -1.79 -2.95 -1.73"]}, "run_times": ["relaxation with rev-vdW-DF2 in our DFT code (3 atoms): 9 s on 8 vCPUs (AMD EPYC).", "starting structures, relaxed by the learned potential PET-MAD-S 1.6 (47 atoms): 53 s on 4 vCPUs (AMD EPYC).", "rev-vdW-DF2 relaxations in our DFT code, with searches for lower electronic states, 28 runs (47 to 48 atoms): 70 to 695 s each on 16 vCPUs (AMD EPYC, Intel Xeon).", "a search for resting places and paths, by the learned potential PET-MAD-S 1.6 (48 atoms): 704 s on 8 vCPUs (AMD EPYC).", "rev-vdW-DF2 climbing elastic band in our DFT code, with a search for lower electronic states at its top, 2 runs (48 atoms): 354 to 565 s each on 16 vCPUs (AMD EPYC).", "single points in our DFT code, with searches for lower electronic states, by rev-vdW-DF2, r²SCAN+rVV10, RPBE, 8 runs (1 to 48 atoms): 522 to 3,628 s each on 16 vCPUs (AMD EPYC, Intel Xeon, Intel Xeon Platinum 8488C).", "single points in our DFT code, with searches for lower electronic states, by rev-vdW-DF2 (47 atoms): 303 s on 16 vCPUs (Intel Xeon).", "rev-vdW-DF2 relaxation of the solid metal in our DFT code (1 atoms): 10 s on 8 vCPUs (AMD EPYC)."]}